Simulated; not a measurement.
{"step": "C2H4* → CH2CH* + H*", "face": "θ-CuAl₂(101)", "about": "Part of a network of reactions for the thermal atomic layer deposition of CuAl2 on itself. The slab was cut from the crystal at rev-vdW-DF2's lattice (a = 6.044, c = 4.870 Å), and is 6.3 Å thick, with its lowest 42% of atoms held and Al and Cu outermost. In rev-vdW-DF2 its surface energy is 20% above that of the lowest face that was tried, (001), at chemical potentials midway between those of the film's equilibria with its two neighbouring solids. In rev-vdW-DF2's tests of this slab with Cl, CO and an adatom, a finer k-mesh than the energies' moved an energy of adsorption by up to 0.03 eV (2.5%), a wider cell (where the site was the same) by 0.01 eV (1.1%), and more held layers by 0.11 eV (10.4%), where the percentages are of those energies' mean size. By rev-vdW-DF2's static energies this ending would take up more Al even at the film's Al-poor limit, so a lone fragment here binds to a face that would probably be partly covered. The film is taken to be this form of the crystal, though it may grow in another, or be amorphous.", "method": "Plane-wave PAW DFT in our DFT code. rev-vdW-DF2 made the structures and vibrations, from starts that learned potentials proposed, and r²SCAN+rVV10, optB88-vdW and RPBE are single points on those structures. optB88-vdW is close kin to rev-vdW-DF2, so their agreement shows little, and RPBE has no dispersion, so it binds large fragments too weakly. A star marks what is adsorbed. Each fragment is alone in its cell on a clean face, where a film that grows is crowded and rough. Energies are electronic, with no zero-point energy unless they say so. The slab is Al48Cu24, with its lowest 30 atoms held, in a cell of 1.41 nm² by 22.5 Å, with a dipole correction. Its k-mesh is 2×2 shifted for structures and 3×3 shifted for energies, which are extrapolated from a Gaussian smearing of 0.2 eV. Each energy had a search for lower electronic states. rev-vdW-DF2's also tested for a magnet, and the other methods have spin only where it found one. Wavenumbers are with the slab held still, so by the reduced mass the stretch of a bond to one of its atoms is too low, by up to about half where that atom is much the lighter. Reactants and products are each at their lowest found, and apart, from runs that aren't among those timed here. Free molecules and solids were relaxed in rev-vdW-DF2 too, in cells and meshes of their own, and each method has one cutoff for them and the slab. Atoms count as bonded within 1.22 times the sum of their covalent radii plus 0.1 Å, and hollows of different stacking aren't told apart.", "search": "The learned potential PET-MAD began 18 scans and 40 guesses with the bonds half made, and refined the lowest, which it also tried at 24 other places. Another learned potential climbed from 32 copies of the lowest tops. DFT tried 4 of the lowest paths, and a lower one may exist. Moves between sites and conformers are taken to be faster than the step. One calculator jumped between all these structures, which is the likely cause of any warning on its trajectory's energy.", "known_errors": ["Against 15 barriers of small molecules on Ru, Rh, Ir and NiAl, derived from measurements (three are those of functionals that match molecular beams, one of them RPBE), the mean absolute error was 0.41 eV (46% of the mean size) in rev-vdW-DF2, 0.50 (55%) in r²SCAN+rVV10, 0.35 (39%) in optB88-vdW and 0.16 (18%) in RPBE. On average rev-vdW-DF2 put the 7 from the gas 0.56 eV (77%) too low, the 5 splittings on the surface 0.29 eV (31%) too low and the 3 recombinations 0.28 eV (22%) too high. In rev-vdW-DF2, 29 differences between them of over 0.2 eV (0.87 on average) were 58% off, and 86% had the right sign. So rev-vdW-DF2 missed our pass mark (0.2 eV and 25%, with differences under 50% off and 85% right in sign). RPBE met it. Trends between faces are barely tested. No measured case had a halogen, a precursor or a large ligand, or was on Mo or a silicide.", "A random 162 steps were searched again on PET-MAD alone, about three times as hard and from another seed. In rev-vdW-DF2 its top was over 0.1 eV lower (about 14% of a typical barrier) in 24, and that much higher in 11. Only 10 of the lower ones were converged saddles that lead to the products, and those were at most 0.5 eV lower.", "As a test of the program alone, VASP made r²SCAN+rVV10 single points on the same structures for 1099 steps of smaller fragments without spin. Its barriers differed from our DFT code's by a mean 0.004 eV (0.6% of their mean size), and by at most 0.03."], "outcome": "The top is a saddle that was converged on DFT's forces, with a negative curvature along its mode. DFT relaxations from its two sides gave the structures before and after it. Those could stop at 0.05 eV/Å, so either may be a shelf and no true minimum.", "top_above_the_reactants_eV": {"rev-vdW-DF2": 1.19, "r²SCAN+rVV10": 1.07, "optB88-vdW": 1.27, "RPBE": 1.31, "range": "0.24 eV, 20% of their mean size (0.20 eV without RPBE)"}, "top_above_the_free_molecule_eV": {"rev-vdW-DF2": 0.68, "r²SCAN+rVV10": 0.46, "optB88-vdW": 0.71, "RPBE": 1.4, "range": "0.94 eV, 116% of their mean size (0.25 eV without RPBE)", "signs": "agree"}, "reaction_energy_eV": {"rev-vdW-DF2": -0.04, "r²SCAN+rVV10": -0.29, "optB88-vdW": 0.01, "RPBE": -0.04, "range": "0.30 eV, of values near zero (0.30 eV without RPBE)", "signs": "too near zero to tell"}, "rates": {"about": "By transition-state theory, at kT/h over the highest in free energy of the top and the two sides, with no tunnelling, diffusion or count of equivalent paths. Where two fragments meet, a constant is per site, and is to be multiplied by both coverages. The adsorbate's atoms vibrate harmonically on a rigid slab, with imaginary modes and those under 50 cm⁻¹ raised to that, which understates the entropy of what is loosely bound.", "°C": [200, 300, 400], "forward": {"rev-vdW-DF2_zero_point_change_to_the_top_eV": -0.16, "rev-vdW-DF2_prefactor_over_the_top_at_300_°C_per_s": "4.2e+12", "log10_rate_constant_per_s": {"rev-vdW-DF2": [1.6, 3.6, 5.0], "r²SCAN+rVV10": [2.9, 4.7, 5.9], "optB88-vdW": [0.8, 2.9, 4.4], "RPBE": [0.4, 2.6, 4.1], "range": [2.5, 2.1, 1.8], "range_without_RPBE": [2.1, 1.8, 1.5]}}, "backward": {"rev-vdW-DF2_zero_point_change_to_the_top_eV": -0.07, "rev-vdW-DF2_prefactor_over_the_top_at_300_°C_per_s": "4.9e+12", "log10_rate_constant_per_s": {"rev-vdW-DF2": [0.3, 2.5, 4.1], "r²SCAN+rVV10": [-1.0, 1.4, 3.1], "optB88-vdW": [0.0, 2.3, 3.9], "RPBE": [-0.9, 1.5, 3.2], "range": [1.3, 1.1, 1.0], "range_without_RPBE": [1.3, 1.1, 1.0]}}, "from_the_gas": {"about": "Of an ideal gas that is trapped at every collision, and then either leaves or takes this step, on 15 sites a nm².", "collisions_per_site_and_s_at_10_Pa": [15000.0, 14000.0, 13000.0], "log10_chance_per_collision": {"rev-vdW-DF2": [-9.7, -8.6, -7.8], "r²SCAN+rVV10": [-7.4, -6.7, -6.1], "optB88-vdW": [-10.1, -8.9, -8.1], "RPBE": [-17.4, -14.9, -13.2], "range": [10.0, 8.2, 7.1], "range_without_RPBE": [2.7, 2.2, 2.0]}}}, "in_rev-vdW-DF2": {"apart": {"C2H4*": "C to 1 Al (×2)", "CH2CH*": "C to 1 Al and 1 Cu; C to 1 Cu", "H*": "H to 1 Al and 1 Cu"}, "along_the_path": {"before": {"eV_against_the_top_on_the_structures_mesh": -1.06, "parting_C4–H5_Å": 1.11, "bonded": "C to 1 Al; C to 1 Al and 1 Cu"}, "top": {"eV_against_the_top_on_the_structures_mesh": 0.0, "parting_C4–H5_Å": 1.8, "bonded": "C to 1 Al; C to 1 Al and 1 Cu; H to 1 Cu"}, "after": {"eV_against_the_top_on_the_structures_mesh": -0.54, "parting_C4–H5_Å": 2.76, "bonded": "C to 1 Al; C to 2 Al and 1 Cu; H to 1 Al and 1 Cu"}}, "at_the_top": {"bonds_to_the_slab_Å": {"C1–Al(s)": [2.01], "C4–Al(s)": [2.01], "C4–Cu(s)": [2.16], "H5–Cu(s)": [1.58]}, "own_bonds_Å": {"C1–H2": 1.1, "C1–H3": 1.11, "C1–C4": 1.51, "C4–H6": 1.1}, "bader_charge_e": -1.58, "bader_charges_e": {"C1": -0.61, "H2": 0.01, "H3": 0.02, "C4": -0.74, "H5": -0.28, "H6": 0.02}, "work_function_eV": {"clean": 4.6, "with_it": 4.45}, "d_band_centre_of_the_bonded_atoms_when_clean_eV": -3.3, "largest_move_of_a_slab_atom_Å": 0.2, "wavenumbers_cm-1": "965i 126 215 305 396 476 512 545 878 958 982 1028 1163 1350 1568 2874 2932 2962", "structure_Å": "C1 0.00 0.00 1.54; H2 -0.40 -0.39 2.49; H3 1.10 0.07 1.66; C4 -0.59 1.33 1.14; H5 -2.39 1.45 1.09; H6 -0.85 1.99 1.98; Al(s) -0.34 -1.19 -0.04; Al(s) 0.05 2.31 -0.50; Cu(s) -2.10 0.74 -0.30"}}, "notes": ["No barrier was sought between the gas and its adsorbed state."], "run_times": ["a search for a fragment's poses with the learned potential PET-MAD (78 atoms): 119 s on 16 vCPUs (AMD EPYC).", "a search for a step's saddles with the learned potential PET-MAD (78 atoms): 500 s on 16 vCPUs (AMD EPYC).", "rev-vdW-DF2 search for a saddle and its ends in our DFT code, with the learned potential PET-MAD choosing the steps, 2 runs (78 atoms): 478 to 642 s each on 16 vCPUs (Intel Xeon).", "rev-vdW-DF2 relaxation of a slab in our DFT code (72 atoms): 53 s on 16 vCPUs (Intel Xeon).", "rev-vdW-DF2 single point on a slab in our DFT code, with a search for lower electronic states, 3 runs (72 to 78 atoms): 18 to 589 s each on 16 vCPUs (AMD EPYC, Intel Xeon).", "r²SCAN+rVV10 single point on a slab in our DFT code, with a search for lower electronic states, 2 runs (72 to 78 atoms): 145 to 152 s each on 16 vCPUs (AMD EPYC, Intel Xeon).", "optB88-vdW single point on a slab in our DFT code, with a search for lower electronic states, 2 runs (72 to 78 atoms): 28 to 36 s each on 16 vCPUs (AMD EPYC).", "RPBE single point on a slab in our DFT code, with a search for lower electronic states, 2 runs (72 to 78 atoms): 21 to 86 s each on 16 vCPUs (AMD EPYC, Intel Xeon).", "searches for saddles and their ends with a learned potential, and not DFT (78 atoms): 21 s on one shared H100.", "rev-vdW-DF2 force constants of an adsorbate by finite differences in our DFT code (78 atoms): 367 s on 16 vCPUs (AMD EPYC)."]}